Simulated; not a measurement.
{"formula": "Na2MgPuCl8", "space_group": "P2/m", "property": "refractive index and optical absorption", "method": {"name": "r²SCAN+rVV10 by independent particles, moved to HSE06's gap, without excitons, local fields, phonons or spin–orbit coupling", "program": "dft", "known_error": "We have no test on magnets, and in our tests on 54 other crystals with direct gaps over 1.2 eV, it missed the refractive index measured below the gap by 3% on average."}, "notes": ["Spin–orbit coupling, which is left out, splits a partly filled f shell, and may change the gap and this spectrum markedly.", "The onsets share the error of HSE06's gap. We have no test on such magnets, and in our tests on four magnetic dioxides of actinides HSE06 missed the measured gap by 0.3 eV on average.", "Coordinates of k are in the reciprocal axes of the conventional cell.", "The remaining notes are on the crystal's structure and ground state.", "A partly filled 5f shell has several states in r²SCAN, and a calculation can end in one that is up to 0.1 eV per atom above the lowest, with another gap and another ranking of the magnetic orders.", "r²SCAN puts the filled 5f levels of plutonium too high and the empty ones too low, so the real gap may be much wider than r²SCAN's, as it was by 1.5 to 2 eV in our tests of three dioxides.", "r²SCAN+rVV10 can choose the wrong magnetic order, or give one to a crystal that really has none."], "caution": "Some of these results are doubtful; see the notes after them.", "values": {"refractive_index_at_long_wavelengths": 1.79, "electronic_permittivity": 3.19, "refractive_index_at_589_nm": 1.91, "refractive_index_at_589_nm_by_polarisation": {"at 30° from a": 1.85, "at 33° from c": 1.94, "along b": 1.95}, "birefringence_at_long_wavelengths": 0.071, "birefringence_at_589_nm": 0.098, "abbe_number": null, "onset_of_direct_absorption_at_1_per_μm_eV": 2.25, "onset_above_band_gap_eV": 0.18, "onset_of_direct_absorption_at_10_per_μm_eV": 5.04, "direct_absorption_at_589_nm_per_μm": 0.36, "efficiency_of_an_ideal_solar_cell_0.5_μm_thick_by_direct_absorption_percent": 17.0}, "structure": {"cell": {"a": 6.042, "b": 7.913, "c": 6.396, "beta": 92.94}, "sites": [["Na", "2i", 0, 0.2303, 0], ["Mg", "1g", 0.5, 0, 0.5], ["Pu", "1h", 0.5, 0.5, 0.5], ["Cl", "2m", 0.2587, 0, 0.1936], ["Cl", "2n", 0.2444, 0.5, 0.164], ["Cl", "4o", 0.2729, 0.2493, 0.6499]], "relaxed_in": "r²SCAN+rVV10", "starting_structure": "a calculated one from the Alexandria database"}, "ground_state": {"method": "r²SCAN+rVV10", "program": "dft", "energy_above_hull_meV_per_atom": 42, "magnetic_order": "ferromagnetic", "kind_of_order_is_decided_in_this_method": false}, "notes_on_the_results": {"notes": ["Every transition is moved up by 1.08 eV, which makes the least direct gap 2.07 eV, as in HSE06. That is also its band gap.", "The transition across r²SCAN+rVV10's least direct gap, at the zone-boundary point k = (0.5, 0, 0), is forbidden or nearly so: its Kane energy 2|p|²/m is under 0.01 eV. No transition at that point up to 3.0 eV higher has a mean Kane energy of 1 eV.", "Some polarisation reaches 1 per μm at 2.21 eV, and at 2.29 eV all of them do, a spread of 0.08 eV. The first polarisation lies nearly perpendicular to the ab plane and the last at 33° from c, 20° apart.", "Up to 9 eV, the mean ε₂, smoothed by 0.1 eV, has peaks of 0.65 at 2.6 eV, 1.3 at 5.3 eV, 1.9 at 6.5 eV and 2.1 at 8.4 eV.", "Light of 589 nm lies above the direct gap, so the index there is the real part of a complex one, which we haven't tested and which can change fast with the wavelength. The mean index rises by 0.1420 from 656 to 486 nm, for an Abbe number of 6.4, which doesn't count, since the crystal absorbs at or near those wavelengths.", "Sunlight (AM1.5G) offers 13.0 mA/cm² above the band gap of 2.07 eV, of which a film 500 nm thick on a mirror, with no reflection at its front, absorbs 10.5. With only the radiative loss of a perfect absorber with that gap, a film's efficiency would be 17.0%. That is as uncertain as the absorption near the edge.", "The shift exceeds the gap that it corrects, so the strength of the absorption near the edge is uncertain. Where that absorption is strong, the index is uncertain too, even at long wavelengths. In a magnet one shift for all transitions is crude, and those within an ion's own shell, which colour many such crystals, are missing. With Pu, spin–orbit coupling could lower the edge by anything from almost nothing to about 1.2 eV, and no value from this spectrum is corrected for that. If p, d or f levels of Pu form a band edge, spin–orbit coupling mixes them, which can brighten a weak or forbidden transition, though not one that parity forbids, and can shrink the spread between polarisations. r²SCAN+rVV10 misplaces the f levels of Pu, so the transitions from or to them are unreliable.", "The remaining notes are on the crystal's structure and ground state.", "The ground state's moments on plutonium are the spins alone, without the orbital moments that spin–orbit coupling brings. The real moments on plutonium, and their order, may be quite different, or they may vanish.", "The magnetic order is undecided, since the lowest states are too close to rank with confidence."]}, "run_times": {"this_property": ["HSE06 single point with band energies, 2 runs (12 atoms, 36 k-points, bands at 7 k-points, spin-polarised): 5.3 to 6.4 min each on 16 vCPUs (Intel Xeon).", "PBEsol+U single point, 2 runs (12 atoms, 8 k-points, spin-polarised): 15 to 18 s each on 4 vCPUs (Intel Xeon).", "PBEsol+U search for the lowest filling of the orbitals (12 atoms, 8 k-points, spin-polarised, light settings): 42 s on 4 vCPUs (Intel Xeon).", "r²SCAN+rVV10 single point with independent-particle optics, 2 runs (12 atoms, 128 k-points, spin-polarised): 83 s (1 k-point for the optics, 31 empty bands) and 5.5 min (68 empty bands, k·p interpolation between the k-points) on 16 vCPUs (Intel Xeon).", "Together these used 5.1 vCPU-hours."]}}